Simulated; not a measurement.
{"formula": "BaZnOS", "space_group": "Cmcm", "property": "relaxed structure and ground state", "method": {"name": "r²SCANh", "program": "dft", "in_general": "The crystal is relaxed with density functional theory in a plane-wave PAW code, using r²SCANh, a hybrid of r²SCAN with a tenth of exact exchange, with spin. DFT starts from a learned potential's guess (PET-MAD or PET-OMat) where that lies near the starting structure, and from the starting structure too where the guess goes far. A few collinear magnetic orders are tried wherever a moment survives, and the relaxation keeps the starting symmetry unless such an order lowers it. All this is at 0 K, for perfectly ordered crystals, without zero-point energy, spin–orbit coupling, a Hubbard U or long-range dispersion forces. Here r²SCAN relaxes each crystal first and searches its magnetic orders. r²SCANh then relaxes it again on a coarser k-mesh, and its energy is corrected to the usual mesh by the change that r²SCAN shows between the two. That leaves an error of about 2 meV per atom in an insulator, and up to 20 in a metal. Where both functionals give a crystal no moments and a gap of over 0.15 eV, and r²SCAN shows that the coarser mesh displaces its structure, that is corrected in the same way."}, "values": {"volume_Å3_per_atom": 19.48, "density_g_per_cm3": 5.35, "formation_energy_eV_per_atom": -2.082, "band_gap_eV": 3.35, "least_direct_gap_eV": 3.7, "magnetic_order": "none"}, "structure": {"cell": {"a": 3.954, "b": 12.882, "c": 6.117}, "sites": [["Ba", "4c", 0, 0.3926, 0.25], ["Zn", "4c", 0, 0.0968, 0.25], ["O", "4a", 0, 0, 0], ["S", "4c", 0, 0.6919, 0.25]], "relaxed_in": "r²SCANh", "starting_structure": "a measured one from the Crystallography Open Database", "before_relaxation": {"space_group": "Cmcm", "cell": {"a": 3.962, "b": 12.854, "c": 6.117}, "sites": [["Ba", "4c", 0, 0.3921, 0.25], ["Zn", "4c", 0, 0.0978, 0.25], ["O", "4a", 0, 0, 0], ["S", "4c", 0, 0.6939, 0.25]]}}, "measured": ["Measured at 240 K: a = 3.962 Å, b = 12.854 Å and c = 6.117 Å (Broadley et al., Inorganic Chemistry, 2005; COD 4310117). The relaxed volume is the same. In the measured cell, the relaxed fractional coordinates put every atom within 0.03 Å of its measured place."], "notes_on_the_results": {"notes": ["Relaxed BaZnOS: space group Cmcm, 8 atoms in the primitive cell, 19.48 Å³ per atom, 5.35 g/cm³", "Neighbours: Ba has 4 O at 2.86 Å and 4 S (2 at 3.25 and 2 at 3.26 Å) [1 more S at 3.86 Å]. Zn has 2 O at 1.97 Å (102° apart) and 2 S at 2.33 Å [ZnO₂S₂ tetrahedron, angles 102 to 116°]. O has 2 Zn at 1.97 Å (180° apart) and 4 Ba at 2.86 Å. S has 2 Zn at 2.33 Å (116° apart) and 4 Ba (2 at 3.25 and 2 at 3.26 Å). The shortest Ba–Zn distance is 3.29 Å, Zn–Zn 3.95 Å and Ba–Ba 3.95 Å.", "Formation energy: −2.082 eV per atom, from bcc Ba (space group Im-3m), hcp Zn (space group P6_3/mmc), O₂ molecules and orthorhombic S₈ (space group Fddd).", "Magnetism: no moments.", "r²SCAN had relaxed the crystal to 19.53 Å³ per atom.", "Band gap (r²SCANh): 3.35 eV, indirect, from Γ to the zone-boundary point k = (0, 1, 0). The least direct gap is 3.70 eV, at Γ. On this structure r²SCAN's gap is 2.68 eV, and its least direct gap is 2.98 eV. Here k is in the reciprocal axes of the conventional cell."]}, "run_times": {"this_calculation": ["r²SCAN single point, 4 runs (8 atoms): from 6 s (60 k-points, spin-polarised) to 17 s (240 k-points) on 4 vCPUs (Intel Xeon), summing to 42 s.", "r²SCAN relaxation (8 atoms, 60 k-points, 6 steps): 13 s on 4 vCPUs (Intel Xeon).", "r²SCANh relaxation (8 atoms, 45 k-points, 5 steps): 44 s on 16 vCPUs (Intel Xeon).", "r²SCAN single point with band energies, 2 runs (8 atoms, 60 k-points): 9 s (bands at 8 k-points) and 10 s (bands at 83 k-points) on 4 vCPUs (Intel Xeon).", "r²SCANh single point (8 atoms, 72 k-points): 16 s on 16 vCPUs (Intel Xeon).", "Together these used 21 vCPU-minutes."]}}